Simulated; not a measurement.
{"formula": "LaS", "space_group": "Fm-3m", "property": "relaxed structure and ground state", "method": {"name": "SCAN", "program": "VASP 6.6.1", "in_general": "The crystal is relaxed with density functional theory in VASP, a plane-wave PAW code, using SCAN, a meta-GGA functional, with spin. DFT starts from a learned potential's guess (PET-MAD or PET-OMat) where that lies near the starting structure, and from the starting structure too where the guess goes far. A few collinear magnetic orders are tried wherever a moment survives, and the relaxation keeps the starting symmetry unless such an order lowers it. All this is at 0 K, for perfectly ordered crystals, without zero-point energy, spin–orbit coupling, a Hubbard U or long-range dispersion forces. VASP gives the energies, forces and stresses, and our own optimiser moves the atoms and the cell, with the stress corrected for the finite cutoff."}, "structure": {"cell": {"a": 5.879}, "sites": [["La", "4a", 0, 0, 0], ["S", "4b", 0.5, 0.5, 0.5]], "relaxed_in": "SCAN", "starting_structure": "a measured one from the Crystallography Open Database", "before_relaxation": {"space_group": "Fm-3m", "cell": {"a": 5.854}, "sites": [["La", "4a", 0, 0, 0], ["S", "4b", 0.5, 0.5, 0.5]]}}, "values": {"volume_Å3_per_atom": 25.39, "density_g_per_cm3": 5.59, "formation_energy_eV_per_atom": -2.431, "band_gap_eV": 0.0, "magnetic_order": "none"}, "measured": ["Measured at an unlisted temperature: a = 5.854 Å (High Temperature Science 2, 398, 1970; COD 1539531). The relaxed volume is 1.3% larger."], "notes_on_the_results": {"notes": ["Relaxed LaS: space group Fm-3m, 2 atoms in the primitive cell, 25.39 Å³ per atom, 5.59 g/cm³", "Neighbours: La has 6 S at 2.94 Å [LaS₆ octahedron]. S has 6 La at 2.94 Å.", "Formation energy: −2.431 eV per atom, from double hcp La (space group P6_3/mmc) and orthorhombic S₈ (space group Fddd).", "Magnetism: no moments. No lower state came from starting with parallel spins. The first, coarse run had moments, which died in the relaxation.", "Band gap (SCAN): none, so it is a metal. The density of states at the Fermi level, averaged over about 0.1 eV, is 0.58 per eV per atom."]}, "run_times": {"this_calculation": ["VASP, SCAN single point, 3 runs (2 atoms, light settings): from 23 s (9×9×9 k-mesh) to 54 s (9×9×9 k-mesh, spin-polarised) on 4 vCPUs (AMD EPYC), summing to 1.8 min.", "The learned potential PET-OMat, finite-difference Hessian to precondition DFT's relaxation, 3 runs (2 atoms): 6 to 11 s each on 4 vCPUs, summing to 24 s.", "VASP, SCAN relaxation, 3 runs (2 atoms, 3 steps): from 2.0 min (13×13×13 k-mesh) to 2.5 min (1,024 k-points, spin-polarised) on 4 vCPUs, summing to 6.9 min.", "VASP, SCAN single point with band energies (2 atoms, 1,024 k-points, bands at 96 k-points): 65 s on 4 vCPUs (AMD EPYC).", "Together these used 41 vCPU-minutes."]}}